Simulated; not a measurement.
{"formula": "Al2O3", "space_group": "Pbcn", "property": "refractive index and optical absorption", "method": {"name": "r²SCAN by independent particles, moved to HSE06's gap, without excitons, local fields, phonons or spin–orbit coupling", "program": "dft", "known_error": "In our tests on 54 crystals with direct gaps over 1.2 eV, it missed the refractive index measured below the gap by 3% on average, while Abbe numbers were about a quarter too high, and absorption near the edge was often only half the measured."}, "notes": ["The onsets share the error of HSE06's gap. In our tests on 19 crystals other than halides to which it gave over 6 eV, HSE06 missed the measured gap, mostly an edge of absorption, by 0.65 eV on average, and was usually too narrow.", "The remaining notes are on the crystal's structure and ground state.", "The gap in r²SCAN is typically 20 to 30% too narrow, by our tests."], "values": {"refractive_index_at_long_wavelengths": 1.74, "electronic_permittivity": 3.04, "refractive_index_at_589_nm": 1.76, "refractive_index_at_589_nm_by_polarisation": {"along a": 1.75, "along b": 1.75, "along c": 1.76}, "birefringence_at_long_wavelengths": 0.003, "birefringence_at_589_nm": 0.003, "abbe_number": 88, "onset_of_direct_absorption_at_1_per_μm_eV": 7.55, "onset_above_band_gap_eV": 0.05, "onset_of_direct_absorption_at_10_per_μm_eV": 8.17, "direct_absorption_at_589_nm_per_μm": 0, "efficiency_of_an_ideal_solar_cell_0.5_μm_thick_by_direct_absorption_percent": 0.0}, "measured": ["Measured on Al2O3 (phase not stated): electronic permittivity 3.1 (square of refractive index).", "Measured on Al2O3 (phase not stated): electronic permittivity 3.13 (square of refractive index).", "Measured on Al2O3 (R-3c): electronic permittivity 3.1 (single crystal, 300 K).", "Measured on Al2O3 (phase not stated): refractive index 1.76 (mean index).", "Measured on Al2O3 (phase not stated): refractive index 1.768 (at 589 nm, in the basal plane, hexagonal).", "Measured on Al2O3 (phase not stated): refractive index 1.76 (along c, within 550-650 nm).", "Measured on Al2O3 (corundum, R-3c): refractive index 1.76 (average value).", "Measured on Al2O3 (sapphire, R-3c): refractive index 1.76 (single crystal, at 1000 nm, in the basal plane).", "Measured on Al2O3 (corundum, R-3c): refractive index 1.755 (single crystal, along c, ruby).", "Measured on Al2O3 (sapphire, R-3c): refractive index 1.76 (birefringent).", "Measured on Al2O3 (ruby, R-3c): refractive index 1.766 (at 632.8 nm, in the basal plane, ruby).", "Measured on Al2O3 (α, R-3c): refractive index 1.761 (along c).", "Measured on Al2O3 (sapphire, R-3c): size of the birefringence 0.008 (single crystal, at 1053 nm).", "Measured on Al2O3 (corundum, R-3c): size of the birefringence 0.008 (single crystal, visible)."], "structure": {"cell": {"a": 7.018, "b": 4.798, "c": 4.939}, "sites": [["Al", "8d", 0.1093, 0.2479, 0.031], ["O", "4c", 0, 0.9501, 0.25], ["O", "8d", 0.1541, 0.393, 0.3981]], "relaxed_in": "r²SCAN", "starting_structure": "a calculated one from the Materials Project"}, "ground_state": {"method": "r²SCAN", "program": "dft", "energy_above_hull_meV_per_atom": 101, "magnetic_order": "none"}, "notes_on_the_results": {"notes": ["Every transition is moved up by 0.94 eV, which makes the least direct gap 7.50 eV, as in HSE06. That is also its band gap.", "The transition across r²SCAN's least direct gap, at Γ, is allowed: its Kane energy 2|p|²/m is 4.3 eV, as a mean over polarisations (13 along a, 0.00 along b and 0.00 along c).", "Some polarisation reaches 1 per μm at 7.51 eV, and at 7.68 eV all of them do, a spread of 0.18 eV. By axis, it is first reached at 7.51 eV along a, 7.67 eV along b and 7.68 eV along c.", "Up to 15 eV, the mean ε₂, smoothed, has a peak of 5.0 at 13.4 eV.", "The remaining notes are on the crystal's structure and ground state.", "The crystal lies 101 meV per atom above another structure of this formula, a measured one (COD 2300448) in space group R-3c."]}, "run_times": {"this_property": ["HSE06 single point (20 atoms, 32 k-points): 22 s on 16 vCPUs (AMD EPYC).", "r²SCAN single point with independent-particle optics, 2 runs (20 atoms, 96 k-points): 18 s (1 k-point for the optics, 36 empty bands) and 2.3 min (50 empty bands) on 4 vCPUs (Intel Xeon).", "Together these used 16 vCPU-minutes."]}}